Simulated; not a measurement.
{"formula": "CdGe3Br8", "space_group": "R-3m", "property": "orbital make-up of the electronic states", "method": {"name": "r²SCAN+rVV10, with Löwdin's projections of the states", "program": "our DFT code", "known_error": "In our tests on 61 crystals, our DFT code and VASP agreed within 0.05 eV on a centre and 1 point on a share nine times in ten, but another choice of orbitals often changes a share by 10 to 60% of itself, and typically moves a centre by 0.1 eV, or by 0.3 for an early metal's d and 0.7 for a metal's p."}, "notes": ["Our DFT code projects the states on free atoms' orbitals, made orthogonal by Löwdin's method, and our own script averages over energy, so counts and shares are approximate.", "A shell's centre is the mean energy of the middle 80% of its filled states, over all its element's atoms, and its marks are the means around their 10% and 90% points. Its count includes its share of the bonds, so a formally empty shell has one too.", "In our tests against measurement (in arXiv:1505.05245 and arXiv:2007.11150), r²SCAN put the d states of Zn and Cd 1.6 to 3.2 eV too high.", "Energies are from the valence-band top, and states are counted down to −17 eV. A shell may have gaps between its marks, so its centre is a mean and needn't be a level. Weight in a distant band can pull a mark far out, and the centre too.", "The shares of the highest filled and the lowest empty state are means over any states that are degenerate with them. Those within 0.3 eV can differ, since a flatter band nearby can outweigh that state.", "The rest of the states lies in shells that aren't named, such as most elements' outer s, or in no orbital, as between the atoms. Most metals' empty p shells aren't projected on, so their neighbours' counts and shares take in part of that weight.", "These states are calculated without spin–orbit coupling, which would split Br 4p.", "The remaining notes are on the crystal's structure and ground state.", "The gap of a halide in r²SCAN+rVV10 is typically 25 to 35% too narrow, by our tests."], "structure": {"cell": {"a": 7.986, "c": 19.016}, "sites": [["Cd", "3a", 0, 0, 0], ["Ge", "9e", 0.5, 0, 0], ["Br", "6c", 0, 0, 0.2486], ["Br", "18h", 0.1651, 0.8349, 0.0839]], "relaxed_in": "r²SCAN+rVV10", "starting_structure": "a calculated one from the Alexandria database"}, "values": {"filled_shells": {"Cd 4d": {"electrons_per_atom": 10.0, "centre_eV": -7.94, "lower_mark_eV": -8.0, "upper_mark_eV": -7.7}, "Ge 4s": {"electrons_per_atom": 2.0, "centre_eV": -6.04, "lower_mark_eV": -8.8, "upper_mark_eV": -0.2}, "Ge 4p": {"electrons_per_atom": 1.6, "centre_eV": null, "lower_mark_eV": null, "upper_mark_eV": -2.3}, "Br 4p": {"electrons_per_atom": 5.3, "centre_eV": -2.32, "lower_mark_eV": -4.4, "upper_mark_eV": -0.8}}, "shares_within_0.3_eV_of_the_valence_band_top_percent": {"Br 4p": 74, "Ge 4s": 24, "Ge 4p": 1, "the rest": 1}, "shares_within_0.3_eV_of_the_conduction_band_bottom_percent": {"Ge 4p": 64, "Br 4p": 12, "the rest": 23}, "shares_of_the_highest_filled_state_percent": {"Br 4p": 76, "Ge 4s": 23, "the rest": 1}, "shares_of_the_lowest_empty_state_percent": {"Ge 4p": 79, "Br 4p": 6, "the rest": 15}}, "ground_state": {"method": "r²SCAN+rVV10", "program": "our DFT code", "energy_above_hull_meV_per_atom": 16, "magnetic_order": "none"}, "notes_on_the_results": {"notes": ["Part of Ge 4p lies far down, among the s bands, which pull its lower mark down to −14.1 eV, and can pull its centre too, which comes out at −4.33 eV, so neither is given as a value.", "The remaining notes are on the crystal's structure and ground state.", "The crystal's relaxation began in space group C2/m with 12 atoms in the primitive cell, and ended within 0.03 Å of the higher symmetry of space group R-3m."]}, "run_times": {"this_property": ["Our DFT code, r²SCAN+rVV10 single point with density of states (12 atoms, 4×4×4 k-mesh, 9×9×9 k-mesh for the density of states): 60 s on 16 vCPUs (Intel Xeon)."]}}